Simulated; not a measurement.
{"material": "amorphous Ge₁₈Sb₁₇Se₆₅", "family": "infrared chalcogenide glasses", "design": {"base": "Se", "second": "Ge", "second_percent": 18, "third": "Sb", "third_percent": 17, "fourth": null, "fourth_percent": 0}, "nominal_atomic_percent": {"Ge": 18.0, "Sb": 17.0, "Se": 65.0}, "method": "One cell of this glass, which learned potentials quenched from the melt and DFT then relaxed. One cell's values scatter about the glass's. The melts were cooled under a load, which was chosen to bring six trial glasses near their measured densities. So fast a quench leaves more disorder than a real glass has, and the composition may really crystallise or unmix. VASP then calculated the cells in r²SCAN+rVV10 at one k-point, without spin. A cell counts as relaxed if no force is over 0.15 eV/Å. A learned potential proposes how the ions follow a strain or a field, and directions in which it slides are pinned. That can leave one cell's modulus a fifth too high. The moduli are Voigt's averages, an upper bound. Neighbours are counted within 0.4 Å of the sum of their covalent radii but not across four-membered rings, and their means are over the atoms. The mean bond length averages each kind of bond's median. The formation energy is from the elements' crystals and molecules, whose runs had their own cutoff and k-meshes, with no correction. The electrons' responses are plain r²SCAN's. The spectrum is of independent electrons on a finer mesh, with the empty bands raised by HSE06's shift. Tauc's line is fitted where α is 100,000 to 400,000 per cm. The index is at 1550 nm, from that spectrum alone. The index leaves out the defects' absorption, below the Tauc gap or under 0.25 eV in r²SCAN. A nearly gapless cell's index can be a fifth from the others'.", "check_against_measurements": {"summary": "Against measurements on chalcogenide films and glasses, this method's mean error, and its root-mean-square error in a change, were: density 3% low and 4% (32 cases, and 1 with no value); Young's modulus 14% low and 20% (32 cases); index 7% high and 11% (18 cases); dielectric constant κ 4% high and 24% (8 cases, and 2 with no value); Tauc gap 22% low and 29% (27 cases). Over amorphous materials of all sorts, they were 1% high and 2% for 50 bond lengths, and 1% high and 13% for 53 coordination numbers. Between like materials the Tauc gap did no better than predicting no change. There were too few cases to judge dielectric constant κ. No formation energy or thermal conductivity was compared.", "properties": {"density": {"bar": "met", "least_change_taken_as_resolved": "10%"}, "Young's modulus": {"bar": "missed, with an error in a change of 20%, against a bar of 13% and 44% for predicting no change", "least_change_taken_as_resolved": "22%"}, "refractive index": {"bar": "missed, with an error in a change of 11%, against a bar of 3.5% and 22% for predicting no change", "least_change_taken_as_resolved": "13%"}, "mean bond length": {"bar": "missed, with an error in a change of 2.7% among films, against a bar of 2% and 22% for predicting no change", "least_change_taken_as_resolved": "4%"}, "mean coordination number": {"bar": "missed, with an error in a change of 13% (15% among films), against a bar of 10% and 69% for predicting no change", "least_change_taken_as_resolved": "17%"}}, "failed": {"Tauc gap, between like materials": "an error in a change of 29%, against a bar of 9% and 24% for predicting no change"}}, "atoms_in_the_cell": {"Ge": 18, "Sb": 18, "Se": 66}, "density_g_per_cm3": 4.622, "youngs_modulus_gpa": 15.428, "mean_coordination": 2.569, "mean_bond_length_angstrom": 2.49, "formation_energy_ev_per_atom": -0.21, "static_dielectric_constant": 15.087, "refractive_index": 2.737, "tauc_gap_ev": 1.722, "bulk_modulus_gpa": 12.962, "shear_modulus_gpa": 5.926, "electronic_dielectric_constant": 7.308, "hse06_gap_between_levels_at_gamma_ev": 1.889, "failures": [], "structure_from_the_learned_potential": {"cubic_cell_side_angstrom": 14.627, "positions_angstrom": {"Ge": [[7.834, 6.157, 3.671], [7.448, 8.057, 7.012], [9.763, 11.102, 11.36], [9.682, 1.778, 12.679], [12.577, 7.114, 10.087], [14.276, 5.133, 5.845], [3.404, 3.832, 13.293], [9.623, 6.274, 9.484], [5.966, 1.891, 6.316], [11.622, 6.219, 3.36], [11.463, 0.166, 3.596], [7.08, 12.74, 1.303], [5.334, 10.93, 7.448], [8.457, 0.76, 3.747], [0.939, 9.179, 11.011], [9.563, 10.326, 14.381], [13.778, 0.432, 0.772], [12.277, 14.62, 7.105]], "Sb": [[2.995, 10.623, 3.687], [4.19, 13.736, 13.861], [1.329, 5.752, 8.767], [0.019, 12.393, 7.98], [2.171, 2.232, 6.196], [14.238, 8.393, 3.22], [11.273, 3.025, 8.981], [12.48, 8.139, 14.436], [0.005, 12.735, 4.245], [4.981, 1.994, 9.428], [6.965, 3.675, 12.376], [4.144, 7.083, 12.758], [3.839, 11.412, 10.795], [9.016, 11.709, 8.06], [0.603, 3.357, 0.84], [5.45, 7.005, 1.548], [12.004, 13.912, 11.998], [1.471, 10.668, 14.569]], "Se": [[13.395, 9.365, 10.084], [2.378, 8.957, 1.775], [5.552, 11.037, 2.164], [2.559, 1.532, 8.687], [8.026, 5.964, 6.028], [6.554, 6.637, 13.815], [1.031, 1.103, 2.079], [14.38, 13.952, 13.448], [12.784, 2.559, 0.441], [12.326, 12.287, 6.624], [10.027, 8.188, 0.63], [1.428, 4.941, 4.265], [7.761, 1.314, 11.417], [12.456, 13.435, 1.915], [9.665, 5.244, 2.487], [3.921, 13.983, 11.305], [10.175, 1.791, 2.483], [11.457, 6.658, 8.023], [5.504, 3.835, 7.631], [11.497, 11.039, 13.059], [11.766, 2.06, 11.453], [1.259, 11.541, 11.252], [3.307, 11.777, 8.263], [8.917, 3.997, 9.419], [4.046, 11.097, 13.952], [9.731, 13.581, 4.692], [10.225, 0.97, 7.752], [7.461, 8.266, 2.745], [14.494, 3.589, 7.582], [13.075, 6.124, 1.407], [2.982, 5.71, 0.087], [12.261, 4.465, 4.794], [6.375, 0.299, 8.026], [8.007, 10.112, 12.618], [6.822, 10.821, 4.217], [13.129, 1.016, 5.096], [3.844, 4.965, 11.248], [9.091, 3.68, 13.904], [8.894, 9.706, 6.18], [10.708, 6.844, 11.546], [0.54, 10.193, 5.008], [5.14, 8.637, 6.792], [9.444, 13.274, 10.578], [2.079, 12.728, 2.535], [6.773, 13.475, 13.728], [10.461, 14.594, 13.98], [1.07, 8.376, 13.259], [14.233, 5.625, 10.8], [6.079, 4.825, 2.797], [14.622, 7.185, 7.013], [7.56, 7.44, 9.319], [6.771, 11.183, 9.307], [1.437, 2.574, 13.109], [13.836, 0.097, 8.891], [7.922, 2.562, 5.159], [9.234, 11.776, 1.625], [3.137, 4.661, 5.956], [4.262, 1.151, 4.921], [2.593, 8.194, 9.728], [5.907, 12.433, 5.666], [10.323, 9.935, 9.414], [1.567, 13.468, 6.151], [5.235, 2.549, 14.019], [11.825, 8.311, 4.372], [13.343, 10.059, 1.41], [6.514, 14.623, 2.683]]}}, "structure_relaxed_by_dft": {"cubic_cell_side_angstrom": 14.627, "positions_angstrom": {"Ge": [[7.819, 6.162, 3.702], [7.461, 8.089, 7.017], [9.809, 11.101, 11.355], [9.731, 1.774, 12.624], [12.527, 7.096, 10.144], [14.149, 5.084, 5.898], [3.45, 3.87, 13.264], [9.554, 6.273, 9.491], [5.935, 1.931, 6.317], [11.593, 6.162, 3.321], [11.506, 0.141, 3.563], [7.074, 12.78, 1.323], [5.35, 11.017, 7.438], [8.486, 0.772, 3.788], [0.92, 9.131, 11.033], [9.566, 10.362, 14.401], [13.845, 0.421, 0.768], [12.37, 0.004, 7.078]], "Sb": [[2.912, 10.629, 3.732], [4.194, 13.736, 13.88], [1.272, 5.711, 8.846], [0.044, 12.291, 7.947], [2.124, 2.213, 6.212], [14.263, 8.286, 3.182], [11.312, 3.113, 8.96], [12.449, 8.13, 14.4], [14.506, 12.614, 4.231], [4.946, 2.046, 9.451], [7.017, 3.696, 12.28], [4.181, 7.133, 12.752], [3.888, 11.376, 10.846], [9.048, 11.758, 8.066], [0.626, 3.384, 0.856], [5.51, 7.078, 1.508], [12.09, 13.93, 11.977], [1.448, 10.651, 14.574]], "Se": [[13.349, 9.342, 10.168], [2.401, 8.95, 1.796], [5.509, 11.109, 2.174], [2.529, 1.564, 8.725], [8.033, 5.971, 6.052], [6.617, 6.683, 13.751], [1.085, 1.122, 2.077], [14.446, 13.946, 13.432], [12.821, 2.542, 0.463], [12.319, 12.275, 6.64], [10.045, 8.254, 0.721], [1.311, 4.956, 4.314], [7.817, 1.328, 11.359], [12.489, 13.411, 1.865], [9.606, 5.254, 2.442], [3.961, 13.946, 11.304], [10.21, 1.791, 2.507], [11.426, 6.651, 8.058], [5.447, 3.872, 7.641], [11.524, 11.037, 13.084], [11.836, 2.046, 11.42], [1.287, 11.488, 11.26], [3.293, 11.755, 8.329], [8.888, 3.989, 9.357], [4.051, 11.11, 13.983], [9.787, 13.584, 4.708], [10.337, 1.058, 7.677], [7.451, 8.294, 2.836], [14.386, 3.506, 7.607], [13.022, 6.061, 1.348], [3.067, 5.724, 0.108], [12.168, 4.406, 4.786], [6.315, 0.33, 8.034], [8.035, 10.134, 12.613], [6.792, 10.933, 4.217], [13.261, 0.922, 5.011], [3.835, 5.038, 11.219], [9.125, 3.692, 13.829], [8.939, 9.706, 6.212], [10.638, 6.812, 11.572], [0.483, 10.064, 5.008], [5.162, 8.717, 6.77], [9.478, 13.276, 10.569], [1.937, 12.652, 2.48], [6.792, 13.529, 13.751], [10.515, 14.596, 13.939], [1.103, 8.314, 13.275], [14.178, 5.619, 10.895], [6.03, 4.888, 2.804], [14.526, 7.121, 7.098], [7.486, 7.435, 9.32], [6.782, 11.278, 9.297], [1.477, 2.602, 13.119], [13.934, 0.027, 8.863], [7.922, 2.578, 5.191], [9.196, 11.78, 1.664], [3.027, 4.689, 5.999], [4.236, 1.249, 4.884], [2.5, 8.153, 9.634], [5.91, 12.556, 5.677], [10.299, 9.924, 9.391], [1.576, 13.309, 6.069], [5.281, 2.529, 13.895], [11.885, 8.227, 4.391], [13.389, 10.005, 1.403], [6.538, 0.024, 2.729]]}}, "run_times": ["melt and quench on a learned NEP in LAMMPS, and an anneal on PET-MAD-S 1.6, 6 runs (98 to 102 atoms): 834 to 883 s each on 4 vCPUs (AMD EPYC).", "r²SCAN+rVV10 relaxation in VASP, 6 runs (98 to 102 atoms): 378 to 1,311 s each on 16 vCPUs (AMD EPYC, Intel Xeon).", "r²SCAN response to a field in VASP, 4 runs (98 to 102 atoms): 921 to 1,994 s each on 16 vCPUs (AMD EPYC, Intel Xeon).", "r²SCAN+rVV10 force constants in VASP, 4 runs (98 to 102 atoms): 414 to 654 s each on 16 vCPUs (AMD EPYC, Intel Xeon).", "r²SCAN+rVV10 elastic constants in VASP, 6 runs (98 to 102 atoms): 692 to 1,683 s each on 16 vCPUs (AMD EPYC, Intel Xeon).", "HSE06 levels in VASP, 4 runs (98 to 102 atoms): 95 to 159 s each on 16 vCPUs (AMD EPYC, Intel Xeon).", "r²SCAN optical spectrum in VASP, 4 runs (98 to 102 atoms): 358 to 599 s each on 16 vCPUs (AMD EPYC, Intel Xeon)."]}